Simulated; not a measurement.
{"formula": "La4BiSb2N2", "space_group": "C2/m", "property": "Bader charges", "method": {"name": "r²SCAN+rVV10, with Bader's analysis of the density", "program": "our DFT code", "known_error": "In our tests on over 100 crystals, our DFT code's and VASP's mean charges of an element differed by 0.01 e in the median, and by about 0.3 e at most, in perchlorates, where our DFT code's match a calculation with all the electrons."}, "notes": ["Sites are numbered by element in the order of the structure's list, and are given only where an element's atoms differ by 0.05 e or more.", "A Bader charge is not an oxidation state: in a salt it's usually smaller, and in an alloy it also counts how the atoms share the space.", "Our own script averages the atoms' charges, and gives any maximum of the density on a bond between two like atoms of a non-metal or metalloid to those atoms.", "Electrons between the atoms, as in an electride, count as an atom's unless the density has a maximum there.", "The values leave out spin–orbit coupling."], "values": {"mean_charges_e": {"La": 1.67, "Bi": -0.76, "Sb": -1.28, "N": -1.68}, "charges_of_unlike_sites_e": {"La1": 1.81, "La2": 1.53}, "mean_basin_volumes_Å3": {"La": 23.1, "Bi": 38.3, "Sb": 45.0, "N": 17.1}}, "structure": {"cell": {"a": 17.94, "b": 4.098, "c": 7.549, "beta": 113.26}, "sites": [["La", "4i", 0.2234, 0, 0.2757], ["La", "4i", 0.4416, 0, 0.6272], ["Bi", "2a", 0, 0, 0], ["Sb", "4i", 0.1192, 0, 0.7691], ["N", "4i", 0.3176, 0, 0.6153]], "relaxed_in": "r²SCAN+rVV10", "starting_structure": "a calculated one from the Alexandria database"}, "ground_state": {"method": "r²SCAN+rVV10", "program": "our DFT code", "energy_above_hull_meV_per_atom": 89, "magnetic_order": "none"}, "run_times": {"this_property": ["Our DFT code, r²SCAN+rVV10 single point with Bader charges (9 atoms, 405 k-points): 19 s on 16 vCPUs (AMD EPYC)."]}}